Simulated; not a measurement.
{"material": "amorphous SiO₂/largely crystalline HfO₂ with an oxide layer of 75% Tc and 25% Be", "family": "dipole layers between amorphous silica and largely crystalline hafnia", "design": {"dopant": "Be", "codopant": "Tc", "share": 75}, "added_cations_1e14_per_cm2": {"Be": 1.81, "Tc": 5.44}, "method": "Learned potentials made this structure. NEP89 quenched the two films, and PET-MAD relaxed them, and then, with every mass set to 25 u, melted the middle of the stack at 5000 K, held it at 3200 K for 4.5 ps, cooled it to 1400 K in 9 ps and then to 100 K, and relaxed it. r²SCAN at 500 eV (PAW, Γ point, dipole correction) then relaxed it for up to 12 steps, towards 0.12 eV/Å. Atoms tagged 0 stayed where the potentials put them, and those tagged 2 moved as one body. The undoped stacks' and crystalline oxides' values were calculated beforehand in the DFT code, with the same PAW files. A threshold shift is the vacuum step of a blank, which is the same stack with a layer of HfO₂, less this stack's. In trials with Tc alone, no chain of bonds joined the silica to the hafnia in 8 of 11 cells. The shift of such a cell is that of two separate faces with the oxide between them, and not of a bonded gate stack.", "check_against_measurements": "This method missed its check: for six elements, differences between mean shifts were 0.32 V off, where 0.25 was allowed and predicting no change gives 0.44. That supports a large change's direction, and not its size. The other quantities are unchecked. No measured shift was compared for Be. No measured shift was compared for Tc.", "limits": "There is no silicon channel, gate metal or fixed charge, and the layer was put at the interface by hand. The potentials have no explicit long-range electrostatics. PET-MAD's energies favour large dipoles more than r²SCAN's do, so it probably exaggerates differences between layers. The slab's free faces can set its gap. The melt's height is fixed by an assumed volume for each oxide, which the added thickness mostly repeats.", "note": "This is one small glass. Its step scatters from glass to glass by 0.6 to 1.2 V, depending on the layer, so only the mean of many is a prediction. A state's shares are as the DFT code divides it among the atoms, and another division would give other shares.", "zero_of_the_shifts": "The blank only adds HfO₂ to HfO₂, which should shift nothing, yet its vacuum step lies 0.26 ± 0.05 V from that of the stack with no layer, for an unknown cause. So the zero of these shifts is unsure by about that much, and those from the blank were mostly more negative than the measured ones.", "r2SCAN": {"vacuum_step_hafnia_less_silica_eV": -1.866, "slab_gap_eV": 1.332, "highest_filled_state_shares": {"O": 0.95, "Si": 0.0, "Hf": 0.05, "Be": 0.0, "Tc": 0.0}, "lowest_empty_state_shares": {"O": 0.46, "Si": 0.0, "Hf": 0.03, "Be": 0.0, "Tc": 0.51}, "threshold_shift_V": 0.839, "largest_force_left_eV_per_angstrom": 0.994, "dopants": {"Be": {"effective_coordination_number": 3.01, "oxygen_bond_angstrom": 1.557, "share_of_its_oxygens_on_Si": 0.0, "share_of_its_oxygens_on_Hf": 0.83}, "Tc": {"effective_coordination_number": 3.91, "oxygen_bond_angstrom": 1.726, "share_of_its_oxygens_on_Si": 0.0, "share_of_its_oxygens_on_Hf": 0.44}}, "Si_O_Si_bridges": 48, "oxygens_on_one_Si": 0, "O_O_bonds": 0}, "structure_from_the_learned_potentials": {"cell_angstrom": [10.5, 10.5, 31.0], "elements": "O Si O Si O O O O O O Si O Si O O O O Si O Si O O O Si O O Si O O O O Si Si Si O O Si O Si O O O O O O O Si Si Si O Si O Si Si O Si O O O O Si O Si Si O O O O O O Si O O Hf O O O O O O O Hf O O Hf O O Hf Hf Hf Hf O O O O O Hf O O O O O Hf O Hf Hf Hf O Hf O Hf Hf O O O Hf O Hf Hf O O O O Hf O O O O O O Hf O O Hf O O Hf O O Hf Hf O O O O O O Be Tc O O Tc O O O O Tc O O Be O O Tc O O O O O O Tc O O O O Tc", "tags": "1000110001011011010110111001100111110001110011100010011110000100000001001121121222111222111222112121122121211221121121122122122221122211211222111111111111111111111111111111111", "positions_angstrom": [[1.132, 3.093, 10.187], [8.499, 0.38, 6.358], [6.005, 5.307, 7.95], [9.253, 5.872, 6.893], [7.01, 2.176, 11.969], [6.947, 3.862, 9.926], [2.183, 1.842, 8.139], [8.112, 10.235, 7.801], [0.698, 2.908, 6.218], [6.131, 9.049, 9.258], [9.8, 2.844, 7.066], [9.482, 5.559, 10.336], [0.982, 1.809, 9.22], [5.594, 0.103, 7.332], [2.895, 3.558, 12.004], [9.083, 0.82, 11.294], [1.512, 9.627, 7.807], [6.425, 8.562, 10.772], [10.091, 1.973, 8.402], [9.099, 7.037, 9.781], [4.368, 3.917, 9.71], [7.318, 10.379, 5.346], [6.878, 1.005, 9.662], [4.056, 4.415, 11.237], [6.91, 9.861, 11.662], [7.854, 5.862, 6.061], [1.434, 7.113, 6.044], [0.211, 9.533, 12.324], [2.983, 8.264, 9.706], [1.994, 0.681, 5.778], [9.397, 4.352, 7.432], [0.475, 8.004, 11.802], [0.138, 0.48, 11.598], [1.324, 3.158, 11.796], [10.13, 6.776, 12.534], [4.995, 8.02, 11.384], [5.011, 2.874, 6.143], [5.503, 6.865, 5.843], [4.252, 7.87, 5.851], [7.691, 7.52, 10.531], [2.098, 7.806, 11.987], [0.914, 0.486, 10.155], [9.069, 6.907, 8.156], [4.816, 9.271, 5.135], [10.347, 7.992, 10.269], [3.536, 5.927, 11.054], [6.937, 3.765, 11.573], [2.5, 8.381, 8.199], [2.096, 2.129, 6.534], [8.59, 2.023, 6.336], [3.438, 7.528, 11.077], [5.71, 4.23, 5.562], [5.738, 3.947, 8.826], [9.626, 5.303, 11.935], [8.162, 4.608, 12.281], [7.472, 0.833, 11.179], [0.309, 4.285, 12.36], [1.685, 7.072, 7.663], [0.053, 6.23, 5.925], [9.991, 10.393, 6.052], [1.025, 9.971, 6.277], [5.477, 4.337, 12.051], [6.66, 10.376, 8.514], [6.28, 5.552, 6.349], [3.852, 8.416, 7.318], [5.303, 1.534, 5.261], [3.381, 3.003, 6.109], [5.571, 2.79, 7.688], [1.128, 8.597, 5.449], [0.864, 1.708, 12.418], [5.718, 0.02, 5.708], [2.946, 6.941, 5.358], [10.434, 7.39, 19.714], [6.433, 1.07, 21.762], [6.393, 9.188, 24.045], [3.414, 4.585, 15.787], [4.64, 4.453, 18.414], [6.39, 3.941, 24.047], [6.957, 2.434, 15.946], [8.143, 3.615, 25.858], [8.143, 8.866, 25.858], [4.641, 5.055, 24.34], [6.504, 5.248, 16.191], [4.958, 9.144, 18.273], [9.922, 6.492, 21.63], [9.892, 9.189, 24.042], [1.149, 1.173, 25.805], [8.141, 10.304, 24.332], [1.394, 4.014, 20.648], [2.728, 1.106, 21.637], [6.44, 6.715, 21.638], [9.895, 1.214, 23.851], [4.643, 1.173, 25.804], [2.889, 3.942, 24.047], [3.043, 9.462, 16.586], [9.449, 1.895, 17.055], [4.643, 10.303, 24.333], [3.273, 2.911, 20.992], [1.14, 3.613, 25.865], [4.003, 0.224, 20.066], [1.446, 3.296, 18.793], [6.392, 6.465, 23.855], [2.891, 7.719, 25.437], [4.761, 5.334, 22.156], [2.891, 2.466, 25.432], [8.174, 3.779, 20.551], [9.892, 2.468, 25.433], [9.535, 2.168, 19.81], [9.853, 1.159, 21.633], [1.138, 8.866, 25.859], [1.142, 5.053, 24.34], [4.69, 4.183, 20.476], [0.671, 9.292, 15.168], [2.894, 1.219, 23.845], [4.74, 7.956, 21.792], [0.902, 9.115, 20.297], [4.638, 3.613, 25.861], [2.937, 6.882, 21.741], [6.499, 6.076, 18.236], [9.895, 3.938, 24.046], [8.135, 1.176, 25.802], [8.134, 5.272, 22.157], [1.148, 6.425, 25.809], [1.141, 10.305, 24.332], [5.105, 7.018, 14.423], [2.896, 6.469, 23.853], [2.89, 9.193, 24.05], [9.892, 6.465, 23.855], [8.144, 6.425, 25.81], [7.07, 0.938, 18.217], [0.568, 1.632, 18.42], [6.39, 1.215, 23.846], [4.643, 8.862, 25.858], [6.393, 7.717, 25.437], [1.123, 10.375, 22.183], [8.211, 2.4, 21.973], [9.892, 7.721, 25.434], [0.97, 2.443, 21.827], [4.597, 0.44, 22.327], [6.39, 2.468, 25.43], [8.144, 5.055, 24.338], [4.642, 6.422, 25.814], [9.557, 9.908, 20.471], [1.18, 5.354, 22.238], [7.846, 6.97, 14.286], [0.409, 9.841, 18.002], [1.87, 5.721, 17.705], [9.699, 6.923, 18.463], [6.518, 6.783, 15.301], [6.576, 5.154, 20.188], [9.957, 4.8, 20.419], [3.44, 5.311, 17.294], [7.584, 3.698, 18.387], [1.661, 1.431, 16.683], [2.954, 8.394, 20.138], [8.192, 7.776, 21.508], [7.754, 2.227, 17.393], [8.722, 9.606, 16.259], [4.485, 1.287, 16.887], [8.211, 9.304, 21.119], [5.804, 7.352, 19.685], [6.065, 2.68, 20.638], [4.76, 9.138, 19.904], [2.932, 5.438, 20.322], [8.109, 10.429, 22.266], [4.326, 6.771, 17.188], [10.23, 7.339, 16.989], [3.314, 0.701, 14.45], [1.095, 7.809, 21.865], [10.269, 9.03, 16.554], [1.534, 0.604, 19.878], [8.331, 6.357, 18.459], [6.674, 7.803, 16.708], [6.427, 9.821, 20.567], [3.146, 0.589, 16.12]]}, "structure_after_r2SCAN": {"cell_angstrom": [10.5, 10.5, 31.0], "elements": "O Si O Si O O O O O O Si O Si O O O O Si O Si O O O Si O O Si O O O O Si Si Si O O Si O Si O O O O O O O Si Si Si O Si O Si Si O Si O O O O Si O Si Si O O O O O O Si O O Hf O O O O O O O Hf O O Hf O O Hf Hf Hf Hf O O O O O Hf O O O O O Hf O Hf Hf Hf O Hf O Hf Hf O O O Hf O Hf Hf O O O O Hf O O O O O O Hf O O Hf O O Hf O O Hf Hf O O O O O O Be Tc O O Tc O O O O Tc O O Be O O Tc O O O O O O Tc O O O O Tc", "tags": "1000110001011011010110111001100111110001110011100010011110000100000001001121121222111222111222112121122121211221121121122122122221122211211222111111111111111111111111111111111", "positions_angstrom": [[1.126, 3.085, 10.19], [8.499, 0.38, 6.358], [6.005, 5.307, 7.95], [9.253, 5.872, 6.893], [7.005, 2.159, 11.979], [6.944, 3.85, 9.929], [2.183, 1.842, 8.139], [8.112, 10.235, 7.801], [0.698, 2.908, 6.218], [6.141, 9.044, 9.25], [9.8, 2.844, 7.066], [9.487, 5.556, 10.336], [0.981, 1.804, 9.216], [5.594, 0.103, 7.332], [2.892, 3.549, 12.003], [9.084, 0.823, 11.288], [1.512, 9.627, 7.807], [6.421, 8.556, 10.761], [10.091, 1.973, 8.402], [9.088, 7.03, 9.778], [4.371, 3.937, 9.716], [7.318, 10.379, 5.346], [6.872, 1.001, 9.665], [4.056, 4.408, 11.245], [6.927, 9.848, 11.652], [7.854, 5.862, 6.061], [1.434, 7.113, 6.044], [0.208, 9.537, 12.336], [2.969, 8.235, 9.708], [1.994, 0.681, 5.778], [9.397, 4.352, 7.432], [0.453, 8.006, 11.808], [0.136, 0.479, 11.59], [1.32, 3.153, 11.794], [10.095, 6.779, 12.543], [4.979, 8.05, 11.38], [5.011, 2.874, 6.143], [5.503, 6.865, 5.843], [4.252, 7.87, 5.851], [7.676, 7.496, 10.53], [2.075, 7.8, 11.987], [0.916, 0.481, 10.155], [9.069, 6.907, 8.156], [4.816, 9.271, 5.135], [10.326, 7.992, 10.281], [3.562, 5.932, 11.114], [6.936, 3.743, 11.567], [2.5, 8.381, 8.199], [2.096, 2.129, 6.534], [8.59, 2.023, 6.336], [3.429, 7.529, 11.085], [5.71, 4.23, 5.562], [5.738, 3.947, 8.826], [9.617, 5.299, 11.931], [8.159, 4.591, 12.271], [7.474, 0.824, 11.172], [0.31, 4.291, 12.352], [1.685, 7.072, 7.663], [0.053, 6.23, 5.925], [9.991, 10.393, 6.052], [1.025, 9.971, 6.277], [5.477, 4.308, 12.065], [6.66, 10.376, 8.514], [6.28, 5.552, 6.349], [3.852, 8.416, 7.318], [5.303, 1.534, 5.261], [3.381, 3.003, 6.109], [5.571, 2.79, 7.688], [1.128, 8.597, 5.449], [0.857, 1.706, 12.418], [5.718, 0.02, 5.708], [2.946, 6.941, 5.358], [9.514, 6.767, 19.62], [5.542, 0.471, 21.641], [5.5, 8.597, 23.925], [2.322, 3.777, 15.753], [3.81, 4.172, 18.262], [5.498, 3.35, 23.926], [6.091, 1.696, 15.751], [7.251, 3.024, 25.737], [7.25, 8.276, 25.738], [3.748, 4.465, 24.22], [5.694, 4.709, 16.064], [3.953, 8.416, 18.158], [9.024, 5.876, 21.526], [8.999, 8.598, 23.922], [0.257, 0.582, 25.685], [7.249, 9.713, 24.212], [0.513, 3.394, 20.534], [1.837, 0.514, 21.523], [5.577, 6.084, 21.529], [9.002, 0.624, 23.73], [3.751, 0.582, 25.684], [1.996, 3.352, 23.927], [2.776, 9.383, 16.114], [8.576, 1.327, 16.93], [3.75, 9.712, 24.212], [2.386, 2.295, 20.834], [0.247, 3.022, 25.745], [3.089, -0.437, 19.911], [0.546, 2.703, 18.676], [5.499, 5.875, 23.735], [1.999, 7.128, 25.316], [3.86, 4.708, 22.019], [1.998, 1.875, 25.312], [7.302, 3.151, 20.385], [9.0, 1.878, 25.313], [8.675, 1.553, 19.688], [8.97, 0.556, 21.509], [0.245, 8.275, 25.739], [0.249, 4.463, 24.219], [3.784, 3.595, 20.305], [0.243, 8.26, 15.196], [2.002, 0.628, 23.724], [3.856, 7.342, 21.639], [0.006, 8.494, 20.176], [3.745, 3.022, 25.74], [2.018, 6.251, 21.627], [5.693, 5.432, 18.15], [9.002, 3.347, 23.926], [7.242, 0.585, 25.682], [7.235, 4.674, 22.042], [0.255, 5.835, 25.688], [0.248, 9.714, 24.211], [4.927, 6.823, 14.142], [2.004, 5.878, 23.732], [1.998, 8.603, 23.93], [8.999, 5.874, 23.735], [7.251, 5.834, 25.69], [6.302, 0.101, 17.965], [-0.287, 1.043, 18.267], [5.497, 0.625, 23.726], [3.75, 8.272, 25.738], [5.5, 7.126, 25.317], [0.246, 9.766, 22.057], [7.325, 1.801, 21.827], [9.0, 7.13, 25.314], [0.097, 1.819, 21.729], [3.703, -0.178, 22.189], [5.497, 1.877, 25.31], [7.251, 4.464, 24.217], [3.749, 5.832, 25.694], [8.683, 9.296, 20.356], [0.313, 4.757, 22.122], [7.587, 6.309, 14.624], [-0.392, 9.18, 17.864], [1.042, 5.255, 17.645], [8.804, 6.199, 18.399], [6.034, 6.277, 15.3], [5.68, 4.517, 20.096], [9.083, 4.158, 20.37], [2.544, 4.805, 17.042], [6.593, 2.92, 18.268], [0.864, 0.877, 16.562], [2.049, 7.732, 20.029], [7.294, 7.176, 21.398], [6.846, 1.506, 17.22], [8.223, 9.068, 15.778], [3.611, 1.293, 17.207], [7.365, 8.696, 21.023], [5.005, 6.758, 19.57], [5.14, 2.057, 20.524], [3.856, 8.493, 19.81], [2.027, 4.825, 20.211], [7.218, 9.824, 22.137], [3.342, 6.198, 16.496], [9.223, 6.705, 16.952], [2.937, 1.057, 14.518], [0.184, 7.204, 21.76], [9.589, 8.319, 16.393], [0.664, -0.011, 19.754], [7.551, 5.404, 18.466], [6.005, 7.171, 16.826], [5.5, 9.219, 20.428], [2.573, 0.554, 16.066]]}, "run_times": ["melt and quench of 2 cells with the learned potential PET-MAD, 64 runs (175 atoms): 2,237 to 7,540 s each on 4 vCPUs (AMD EPYC, Intel Xeon).", "r²SCAN relaxation, 126 runs (175 atoms): 213 to 1,659 s each on 16 vCPUs (AMD EPYC, Intel Xeon).", "HSE06 single point, 3 runs (175 atoms): 982 to 1,616 s each on 16 vCPUs (AMD EPYC, Intel Xeon)."]}